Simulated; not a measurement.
{"formula": "Sc4InC2Bi", "space_group": "P-6m2", "property": "optical response and colour of a metal", "method": {"name": "r²SCAN", "program": "dft", "known_error": "In our tests on 21 metals, its reflectance near 633 nm missed the measured one by 4 percentage points in the median, but by 19 to 28 in copper, TiN and AuAl₂, and in an earlier test by 38 in VN."}, "notes": ["The spectrum is that of independent particles, without local fields or spin–orbit coupling. The free electrons' damping isn't calculated, but taken as 0.1 eV. The transitions between bands are smeared by 0.1 eV, and their lifetimes, which would smooth peaks and dips, are left out.", "A reflectance is a flat surface's at normal incidence, and the colour is that of its mirror reflection in daylight. They and ε are means over polarisations. The film is free-standing and has that mean ε, and the sunlight is AM1.5G. The sphere is far smaller than the wavelength, and a value for a range is a mean over photon energy. The dip is the lowest clear local minimum from 390 to 750 nm, and its place is only rough.", "The lowest plasmon is taken as the first energy at which ε₁ rises through zero with an ε₂ under 2, or under 5 if that zero is sharp. The strongest peak of energy loss can lie far higher. Over 8 eV ε₁ often grazes zero, so the plasmon can be many eV wide, and another zero could have counted. Its energy hasn't been tested against measurement."], "values": {"unscreened_plasma_energy_of_free_electrons_eV": 4.13, "least_unscreened_plasma_energy_over_polarisations_eV": 0.49, "polarisation_of_plasmon_and_onset": "across c", "lowest_plasmon_eV": 13.19, "interband_onset_eV": null, "reflectance_percent": {"450 nm": 40, "550 nm": 49, "633 nm": 49, "650 nm": 49}, "permittivity_at_633_nm": {"ε1": 0.14, "ε2": 14}, "dip_in_reflectance": {"wavelength_nm": 410, "reflectance_percent": 37}, "interband_ε2": {"0.5 eV": 21, "0.75 eV": 31, "1 eV": 36, "1.25 eV": 19, "1.5 eV": 13, "2 eV": 13, "3 eV": 9.0, "5 eV": 8.1}, "colour_CIELAB": {"L*": 75, "a*": -2, "b*": 8, "C*": 8}, "sunlight_absorbed_by_an_opaque_piece_percent": 47, "daylight_through_a_10_nm_film_percent": 37, "width_of_hyperbolic_range_eV": 0.3, "absorption_of_a_small_sphere_in_water_um2_per_um3": {"400 to 700 nm": 19, "700 to 1350 nm": 5.9}, "mean_interband_ε2_from_800_to_2500_nm": 25}, "structure": {"cell": {"a": 3.401, "c": 14.926}, "sites": [["Sc", "2g", 0, 0, 0.3308], ["Sc", "2h", "1/3", "2/3", 0.1699], ["In", "1a", 0, 0, 0], ["C", "2i", "2/3", "1/3", 0.2544], ["Bi", "1d", "1/3", "2/3", 0.5]], "relaxed_in": "r²SCAN", "starting_structure": "a calculated one from the Open Quantum Materials Database"}, "ground_state": {"method": "r²SCAN", "program": "dft", "energy_above_hull_meV_per_atom": 1, "magnetic_order": "none"}, "notes_on_the_results": {"notes": ["The free electrons' plasma energy is 4.13 eV (5.1 across c and 0.5 along c). The plasmon is given for light polarised across c, where the crystal conducts best. That polarisation's ε₁ first rises through zero at 0.71 eV, but with an ε₂ of 33 that is too damped to count as a plasmon. The lowest zero that is sharp, or has little loss, is the plasmon at 13.19 eV.", "Up to 8 eV, the mean ε₂ of the transitions between bands has local peaks of 49 at 0.9 eV and 12 at 4.1 eV. For light polarised across c, the ε₂ of the transitions between bands is already over 1 at 0.3 eV, the lowest energy that is looked at, so no onset is given. A clear window, in which it stays under 1 just above the plasmon, is looked for only where the plasmon lies under 5 eV.", "At 633 nm, by axis, ε is −3.9 + 16i across c and 8.2 + 11i along c. Depending on the polarisation, it reflects 55% across c and 38% along c, a contrast of 17 points.", "The absorption of a small sphere of it in water has no strong, clear peak between 0.5 and 5 eV, but rises to 67 μm² per μm³ by 5 eV. The sphere's plasmon needs ε₁ near −3.5 and a small ε₂.", "From 0.3 eV, the lowest energy that is looked at, to 0.60 eV the crystal is hyperbolic: ε₁ is negative for one polarisation and positive for another, and in both larger in size than ε₂. The loss matters least at 0.47 eV, where ε is −72 + 47i across c and 23 + 15i along c. Its upper end is set by the negative ε₁, and just beyond it ε is −29 + 30i across c."]}, "run_times": {"this_property": ["r²SCAN single point with independent-particle optics (8 atoms, 507 k-points, 106 bands, k·p interpolation between the k-points): 72 s on 4 vCPUs (AMD EPYC)."]}}